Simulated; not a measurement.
{"material": "rutile TiO₂ with 1 Al for Ti and 1 interstitial H in 8 formula units, in the lowest arrangement found, as a (101) film clamped to the lattice of IrO₂", "wanted": "its permittivity, soft modes and gap, as a capacitor's dielectric", "series": ["rutile TiO₂ with 1 Al for Ti in 8 formula units, made neutral, in the lowest arrangement found, as a (101) film clamped to the lattice of IrO₂: what makes it neutral changes", "rutile TiO₂ with 1 Al for Ti and 1 interstitial H in 8 formula units, in the lowest arrangement found, as a (hkl) film clamped to the lattice of IrO₂: the film's plane changes", "rutile TiO₂ with 1 Al for Ti and 1 interstitial H in 8 formula units, in the lowest arrangement found, as a (101) film clamped to the lattice of an electrode: the electrode changes"], "method": "Plane-wave PAW DFT in VASP 6.6.1 (a patched build, r10), at 0 K and without spin, in a neutral periodic cell, Ti₇AlHO₁₆. It has a cutoff of 600 eV, mostly the GW potentials, a correction for Pulay stress, and 16 k-points, moved a quarter of a step off Γ. The learned potential PET-MAD relaxed all 5 distinct arrangements of the added and missing atoms, and the film keeps the stress-free cell's. It then searched for distortions from 33 shaken starts, and PBEsol relaxed its lowest minimum. The arrangements had two searches, of which the second and longer favoured symmetric ones, and replaced the first only if PBEsol put it 3 meV per formula unit lower. Each functional relaxed the atoms and the lattice itself, and went on downhill wherever a vibration at Γ was unstable, alone or with a strain, whose stiffness was taken from the learned potential. So only distortions with this cell's period were tried. The film is a bulk cell with no surfaces, which can stretch and shear out of its plane. Its strain is counted from the stress-free cell's lattice in the same functional, with the shear that its dopants' order gives it, and is positive in tension. The electrode gives only its lattice, which is relaxed in that functional without spin. The misfit is between the two crystals' lattices, each averaged to its ideal phase's symmetry. Force constants are by central differences: along all 72 directions in PBEsol, and along the soft and polar ones (11 in r²SCAN+rVV10 and 13 in the LDA) in the others, with PBEsol's between the rest. Optical permittivities and Born charges are by perturbation theory, which VASP doesn't have for meta-GGAs. So each permittivity that is labelled r²SCAN+rVV10 has that functional's structure and forces, but PBEsol's optical part and Born charges on that structure. For fields of 1 MV/cm, the atoms are relaxed at fixed strain under the field's forces on their zero-field Born charges, with the symmetry that the field leaves. Gaps are on a finer mesh through Γ. A hybrid's is for the r²SCAN+rVV10 structure, as PBEsol's gap there plus the hybrid's change from it on a coarse mesh. The dielectric-dependent hybrid is PBE0 with its share of exact exchange set to 1 over PBEsol's mean optical permittivity there.", "definitions": "Permittivities are relative and at fixed strain, for one domain with classical ions at 0 K, and have no part from moving walls, hopping defects or carriers. a, b and c are the conventional axes of the ideal rutile structure, as this cell deforms them. Where it shears them, values along a, b and c are along the three perpendicular directions that lie nearest to them. A mean is a third of the trace. A numerical range is for every force constant being 0.1 eV/Å² stiffer or softer, and a permittivity is given as over a value where a direction that carries a dipole is too flat to resolve. The permittivity between two fields is the change in electric displacement over the change in field, each applied to the relaxed cell. An axis's soft mode is the lowest transverse vibration that gives at least a tenth of the ions' permittivity along it, or else the one that gives most. Where several give about a tenth, a slight change in the forces can change which that is. Even with no strain, a film's plane can split equal vibrations, and so their share. A negative frequency is an imaginary one. A polar distortion is one that allows a polarisation which the ions on their ideal sites wouldn't, and may be only a dopant's off-centring. Shifts are from the nearest ideal sites, less the anions' mean shift. Their polarisation has no part from the electrons, and includes that of the atoms that move around a dopant or vacancy, which isn't ferroelectricity. Space groups hold within 0.012 Å, and coordinations are Hoppe's effective ones. A cell's framework is the bonds of the cations on Ti's sites, up to 1.3 times each one's mean length. The cell counts as its phase while it keeps most of the ideal framework's bonds, gains few others, and keeps roughly its shape, so it may be tilted, distorted, or rebuilt around a dopant.", "known_errors": ["Against measurements, where the first method is judged by marks that were set beforehand. In these checks alone, a cell with any polar distortion counts as having a 1/ε of 0, since none of the measured crystals is ferroelectric.", "1/ε of rutile, anatase, SnO₂ and GeO₂ at room temperature, in r²SCAN+rVV10, PBEsol and the LDA: 7 values are off by a mean 27%, 31% and 21%, or with signs −23%, −31% and −19% (mark 20%). That misses.", "1/ε of rutile, titanates and BaZrO₃ under 50 K, in r²SCAN+rVV10, PBEsol and the LDA: 6 values are off by a mean 32%, 49% and 31%, or with signs −27%, −49% and −2.7% (mark 20%). That misses.", "1/ε between undoped oxides or their axes, in r²SCAN+rVV10, PBEsol and the LDA: 20 changes are off by 23%, 24% and 26% of their mean size (mark 50%); the sign is right in 20, 20 and 20 of 20 (mark 80%). That passes. Scored again afterwards, with each polar cell's own permittivity: 20 changes are off by 24%, 26% and 26% of their mean size; the sign is right in 20, 19 and 20 of 20.", "1/ε with doping or alloying, in rutile, perovskites and MgO, where Al in rutile has only a sign, in r²SCAN+rVV10, PBEsol and the LDA: 7 changes are off by 132%, 122% and 136% of their mean size (mark 50%); the sign is right in 8, 5 and 7 of 10 (mark 80%). That misses. Scored again afterwards, with each polar cell's own permittivity: 7 changes are off by 62%, 72% and 63% of their mean size; the sign is right in 8, 6 and 7 of 10.", "Anatase's soft mode under strain, with no measurement on strained rutile, in r²SCAN+rVV10, PBEsol and the LDA: 3 changes are off by 113%, 121% and 62% of their mean size (mark 50%); the sign is right in 3, 3 and 3 of 3 (mark 100%). That misses.", "SrTiO₃'s permittivity between ±1 MV/cm at room temperature, from a fit that is probably extrapolated, and which of two directions in rutile a field lowers more, in r²SCAN+rVV10, PBEsol and the LDA: 1 value is off by 39%, 54% and 17%, or with signs 39%, 54% and 17% (mark 30%); the sign is right in 1, 1 and 1 of 1 (mark 100%). That misses.", "Undoped oxides' soft modes at room temperature, in r²SCAN+rVV10, PBEsol and the LDA: 11 values are off by a mean 17%, 27% and 15%, or with signs −14%, −27% and −9% (mark 15%). That misses.", "Lattice constants from rutile to RuO₂, IrO₂ and SnO₂, in r²SCAN+rVV10, PBEsol and the LDA: 6 changes are off by 10%, 17% and 16% of their mean size (mark 20%); the sign is right in 6, 6 and 6 of 6 (mark 100%). That passes.", "Undoped oxides' lattice constants at room temperature, in r²SCAN+rVV10, PBEsol and the LDA: 12 values are off by a mean 0.2%, 0.3% and 1.2%, or with signs −0.2%, −0.3% and −1.2% (mark 0.5%). That passes.", "Undoped oxides' optical permittivity, which for the first method is PBEsol's on its structure, in r²SCAN+rVV10, PBEsol and the LDA: 7 values are off by a mean 15%, 16% and 15%, or with signs 15%, 16% and 15% (mark 10%). That misses.", "Undoped oxides' gaps, mostly optical ones, in HSE06, the dielectric-dependent hybrid, r²SCAN+rVV10, PBEsol and the LDA: 18 values are off by a mean 8%, 6%, 29%, 42% and 40%, or with signs −2.6%, 3.0%, −29%, −42% and −40% (mark 10%); 11 changes are off by 38%, 20%, 38%, 48% and 43% of their mean size (mark 50%); the sign is right in 10, 11, 10, 9 and 10 of 11 (mark 80%). That passes.", "Undoped rutile TiO₂ is much too soft here. Its permittivity in r²SCAN+rVV10 is about 270 along a and 440 along c, against a measured 90 and 167 at room temperature, and 115 and 251 at 4 K (Samara and Peercy). So it probably turns polar too readily with strain or dopants. In PBEsol even the stress-free crystal distorts, by its vibration at (½, ½, ¼), which the real one doesn't.", "A ferroelectric cell's permittivity is that of one frozen domain. So a dopant or strain that makes it more polar can lower it here, and yet raise it at room temperature, by bringing the Curie point nearer. No such permittivity has a check against measurements.", "A finer k-mesh moved a soft mode's force constant by up to 0.1 eV/Å² in rutile, anatase and SrTiO₃, which is about 3% of a permittivity of 100, and 30% of one of 1,000. Equivalent axes can differ by as much. Four cases were repeated whole on finer meshes, which moved their gaps by under 1%.", "In the first 63 repeats in Quantum ESPRESSO, with other potentials, PBEsol's 1/ε differed by a median 3%. Soft crystals differed more: KTaO₃'s permittivity was about 330 here and 2,500 there, and BaO's 109 and 75.", "A doped cell is one arrangement, and not an average over them. So the arrangement, and the cell's shape, can decide the sign of a change, and of a trend with the share.", "The learned potential slightly favours polar forms. Of the first 135 cells that were searched again from another seed, two ended lower, by 1 and 4 meV per formula unit. "], "doubts": ["Some of these results are doubtful; see the notes after them."], "static_permittivity_normal_to_the_film": {"r²SCAN+rVV10": 119, "PBEsol": 169, "LDA": 121}, "static_permittivity_along_a_b_c": {"r²SCAN+rVV10": [126, 86.2, 122], "PBEsol": [183, 112, 169], "LDA": [125, 79.8, 118]}, "mean_static_permittivity": {"r²SCAN+rVV10": 111, "PBEsol": 155, "LDA": 108}, "principal_static_permittivities": {"r²SCAN+rVV10": [69.4, 119, 146], "PBEsol": [80.4, 168, 216], "LDA": [68.8, 119, 136]}, "optical_permittivity_along_a_b_c": {"PBEsol on the r²SCAN+rVV10 structure": [6.69, 6.4, 7.54], "PBEsol": [6.67, 6.39, 7.53], "LDA": [6.78, 6.48, 7.62]}, "normal to the film": {"static_permittivity's_numerical_range": {"r²SCAN+rVV10": [113, 126], "PBEsol": [154, 195], "LDA": [115, 129]}, "permittivity_between_fields_of_±1_MV_per_cm": {"r²SCAN+rVV10": 124, "PBEsol": 156, "LDA": 114}, "polarisation_gained_in_each_field_uC_per_cm2": {"r²SCAN+rVV10": [12.23, 9.5], "PBEsol": [15.52, 11.85], "LDA": [10.22, 9.85]}, "energy_stored_in_each_field_J_per_cm3": {"r²SCAN+rVV10": [6.02, 4.57], "PBEsol": [6.45, 5.47], "LDA": [4.96, 4.75]}}, "soft_mode_along_a_b_c_per_cm": {"r²SCAN+rVV10": [54, 54, 109], "PBEsol": [40, 40, 96], "LDA": [57, 57, 119]}, "its_share_of_the_ions'_permittivity": {"r²SCAN+rVV10": [0.29, 0.22, 0.21], "PBEsol": [0.43, 0.34, 0.56], "LDA": [0.27, 0.2, 0.46]}, "the_cell's_lowest_and_highest_optical_vibration_per_cm": {"PBEsol": [40, 3076]}, "gap_eV": {"r²SCAN+rVV10": 2.59, "PBEsol": 2.23, "LDA": 2.24, "HSE06": 3.78, "dielectric-dependent hybrid": 3.54}, "dielectric-dependent_hybrid's_share_of_exact_exchange": 0.145, "space_group": {"r²SCAN+rVV10": "P1, whose arrangement is itself polar", "PBEsol": "P1, whose arrangement is itself polar", "LDA": "P1, whose arrangement is itself polar"}, "a_b_c_A": {"r²SCAN+rVV10": [4.679, 4.417, 2.949], "PBEsol": [4.686, 4.413, 2.942], "LDA": [4.661, 4.366, 2.919]}, "angles_deg": {"r²SCAN+rVV10": [89.9, 89.8, 89.3], "PBEsol": [89.9, 89.7, 89.2], "LDA": [89.9, 90.0, 89.4]}, "volume_per_formula_unit_A3": {"r²SCAN+rVV10": 30.47, "PBEsol": 30.42, "LDA": 29.7}, "mean_polar_shift_of_Ti_along_a_b_c_A": {"r²SCAN+rVV10": [0.004, -0.029, -0.047], "PBEsol": [0.005, -0.03, -0.05], "LDA": [0.013, -0.02, -0.042]}, "polarisation_of_the_ions'_shifts_by_formal_charges_uC_per_cm2": {"r²SCAN+rVV10": 9.0, "PBEsol": 9.6, "LDA": 7.7}, "as_a_film": {"normal_along_a_b_c": [0.53, 0.0, 0.85], "electrode's_a_c_A": {"r²SCAN+rVV10": [4.474, 3.161], "PBEsol": [4.472, 3.154], "LDA": [4.44, 3.14]}, "strain_of_a_c_that_sets_the_plane_percent": {"r²SCAN+rVV10": [-2.29, 7.42], "PBEsol": [-2.49, 7.48], "LDA": [-2.19, 7.76]}, "mean_stress_in_the_plane_GPa": {"r²SCAN+rVV10": -2.3, "PBEsol": -2.7, "LDA": -1.8}, "energy_over_the_stress-free_cell_meV_per_formula_unit": {"r²SCAN+rVV10": 7.8, "PBEsol": 8.9, "LDA": 6.7}}, "what_explains_them_in_r²SCAN+rVV10": {"by_element": {"Al": {"mean_bond_A": 1.913, "shortest_bond_A": 1.889, "coordination": 6.0, "largest_shift_A": 0.02, "mean_PBEsol_born_charge_along_a_b_c_e": [3.57, 3.53, 3.88]}, "Ti": {"mean_bond_A": 1.943, "shortest_bond_A": 1.832, "coordination": 5.8, "largest_shift_A": 0.21, "mean_PBEsol_born_charge_along_a_b_c_e": [6.08, 5.65, 6.95]}, "O": {"largest_shift_A": 0.25, "mean_PBEsol_born_charge_along_a_b_c_e": [-2.92, -2.75, -3.31]}, "H": {"mean_bond_A": 0.985, "shortest_bond_A": 0.985, "coordination": 1.0, "largest_shift_A": 0.27, "mean_PBEsol_born_charge_along_a_b_c_e": [0.61, 0.88, 0.42]}}, "framework's_bonds": {"ideal": 48, "lost": 0, "new": 0}, "valence_edge": {"over_the_mean_potential_at_the_oxygen_cores_eV": 122.55, "elements'_shares": {"O": 0.96}}, "conduction_edge": {"over_the_mean_potential_at_the_oxygen_cores_eV": 125.13, "elements'_shares": {"Ti": 0.95, "O": 0.05}}}, "changes": {"from": "rutile TiO₂ with 1 Al for Ti and 1 interstitial H in 8 formula units, in the lowest arrangement found, stress-free", "1000 over the mean static permittivity": {"r²SCAN+rVV10": -1.3, "PBEsol": -1.8, "LDA": 0.9, "methods_agree_on_the_sign": "no"}, "the gap, in eV": {"r²SCAN+rVV10": 0.08, "PBEsol": 0.08, "LDA": 0.09, "HSE06": 0.06, "dielectric-dependent hybrid": 0.05, "methods_agree_on_the_sign": "yes"}}, "r²SCAN+rVV10_structure": {"cell_A": [[4.705, 4.444, -0.209], [4.643, -4.39, -0.22], [-4.961, -0.028, -5.677]], "fractional_positions": {"Al": "0.3722 0.8720 0.7455", "Ti": "0.1282 0.6452 0.2689; 0.8828 0.3906 0.7634; 0.2414 0.2571 0.5038; 0.6196 0.1320 0.2661; 0.0287 0.0153 0.9994; 0.7431 0.7524 0.4986; 0.4890 0.4847 0.9925", "O": "0.3914 0.1725 0.7492; 0.3571 0.5724 0.7482; 0.0567 0.7701 0.5050; 0.4479 0.7381 0.5042; 0.1069 0.3239 0.2476; 0.1402 0.9308 0.2452; 0.1963 0.4837 0.0013; 0.8571 0.0751 0.7491; 0.8950 0.6810 0.7498; 0.5519 0.2682 0.5006; 0.9435 0.2341 0.4983; 0.6427 0.4240 0.2467; 0.3088 0.0151 0.9913; 0.6944 0.9560 0.9874; 0.6077 0.8211 0.2479; 0.8007 0.5301 0.9997", "H": "0.7249 0.8046 0.9902"}}, "notes_on_the_results": {"doubts": ["The dopants have one of several orientations to the film, the same at every strain. In the stress-free cell, PBEsol's permittivity is 144 normal to this plane, and 131 to 170 over the planes that are equivalent without dopants or distortions.", "Since the film keeps the shear of its dopants' order, lengths in its plane differ by up to 1.4% in r²SCAN+rVV10 from those of an unsheared film on that electrode, whose permittivity could differ by tens of percent.", "In r²SCAN+rVV10 and PBEsol the cell is polar, so its permittivity may be a frozen ferroelectric's, and far from that at room temperature."]}, "run_times": ["a search with the learned potential PET-MAD, 3 runs (12 to 25 atoms): 35 to 136 s each on 16 vCPUs (AMD EPYC).", "a search with the learned potential PET-MAD (25 atoms): 141 s on 32 vCPUs (AMD EPYC).", "PBEsol relaxation in VASP, 9 runs (12 to 25 atoms): 234 to 385 s each on 16 vCPUs (AMD EPYC, Intel Xeon).", "PBEsol forces on displaced atoms in VASP, 24 runs (25 atoms): 584 to 1,183 s each on 16 vCPUs (AMD EPYC, Intel Xeon).", "r²SCAN+rVV10 relaxation in VASP, 4 runs (12 to 25 atoms): 602 to 1,204 s each on 16 vCPUs (AMD EPYC, Intel Xeon).", "PBEsol permittivity and Born charges by perturbation theory in VASP, 3 runs (25 atoms): 934 to 1,032 s each on 16 vCPUs (AMD EPYC).", "r²SCAN+rVV10 forces on displaced atoms in VASP, 14 runs (25 atoms): 621 to 888 s each on 16 vCPUs (AMD EPYC, Intel Xeon).", "r²SCAN+rVV10 relaxation under constant forces in VASP, 3 runs (25 atoms): 1,292 to 1,491 s each on 16 vCPUs (AMD EPYC, Intel Xeon).", "r²SCAN+rVV10 levels on a fine mesh in VASP (25 atoms): 341 s on 16 vCPUs (Intel Xeon).", "PBEsol relaxation under constant forces in VASP, 2 runs (25 atoms): 385 to 489 s each on 16 vCPUs (AMD EPYC).", "PBEsol levels on a fine mesh in VASP, 3 runs (25 atoms): 139 to 225 s each on 16 vCPUs (AMD EPYC, Intel Xeon).", "LDA relaxation in VASP, 3 runs (12 to 25 atoms): 335 to 602 s each on 16 vCPUs (AMD EPYC, Intel Xeon).", "LDA forces on displaced atoms in VASP, 7 runs (25 atoms): 277 to 712 s each on 16 vCPUs (AMD EPYC, Intel Xeon).", "LDA permittivity and Born charges by perturbation theory in VASP (25 atoms): 981 s on 16 vCPUs (AMD EPYC).", "LDA relaxation under constant forces in VASP, 2 runs (25 atoms): 335 to 418 s each on 16 vCPUs (AMD EPYC, Intel Xeon).", "LDA levels on a fine mesh in VASP (25 atoms): 148 s on 16 vCPUs (Intel Xeon).", "HSE06 single point in VASP, 2 runs (25 atoms): 491 to 555 s each on 32 vCPUs (Intel Xeon).", "dielectric-dependent hybrid single point in VASP (25 atoms): 569 s on 32 vCPUs (Intel Xeon)."]}